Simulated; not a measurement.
{"formula": "CaInAlF6", "space_group": "P312", "property": "Seebeck coefficient against doping and temperature", "of": {"carriers": "holes"}, "method": {"name": "Boltzmann equation at a constant relaxation time, on r²SCAN's bands with spin–orbit coupling", "program": "The DFT code and BoltzTraP2 26.3.1", "known_error": "In our only tests with gaps over 1 eV in r²SCAN, on three oxides and TiCoSb, whose gaps reach 2.2 eV, it fell short of all 14 measured coefficients, typically by a third."}, "notes": ["BoltzTraP2 interpolated the bands from 119 k-points that symmetry leaves distinct, and misses further points near the edges by about 1 meV.", "Each mass is that of one parabolic band with as many holes and the same conductivity or Seebeck coefficient.", "The values without an axis are for grains of all orientations side by side.", "While one sign of carrier conducts, the coefficient depends on how the relaxation time changes with energy, and not on its length. The second set of values has scattering in proportion to the density of states, which in doped crystals missed measurements by more, nearly always falling short, and sometimes had the wrong sign.", "Doping only moves the Fermi level in the static crystal's bands, which is crude at 10²¹ per cm³. Phonon drag and polarons are left out, and whether the crystal can be so doped or so heated isn't calculated.", "The remaining notes are on the crystal's structure and ground state.", "The gap of a halide in r²SCAN is typically 25 to 35% too narrow, by our tests."], "caution": "Some of these results are doubtful; see the notes after them.", "values": {"net_doping_per_cm3": [1e+18, 1e+19, 1e+20, 1e+21], "seebeck_coefficient_microvolt_per_K": {"300 K": [645, 448, 257, 111], "600 K": [751, 553, 357, 172], "900 K": [792, 593, 395, 200]}, "seebeck_coefficient_with_scattering_by_density_of_states_microvolt_per_K": {"300 K": [570, 373, 183, 31], "600 K": [677, 479, 283, 112], "900 K": [753, 555, 358, 180]}, "seebeck_coefficient_by_axis_microvolt_per_K": {"a": {"300 K": [643, 445, 254, 104], "600 K": [746, 547, 351, 166], "900 K": [788, 589, 391, 196]}, "c": {"300 K": [649, 451, 261, 122], "600 K": [760, 562, 365, 180], "900 K": [797, 599, 401, 204]}}, "conductivity_over_relaxation_time_1e18_per_ohm_m_s": {"300 K": [0.013, 0.13, 1.3, 10], "600 K": [0.0093, 0.093, 0.91, 8.0], "900 K": [0.0071, 0.071, 0.7, 6.3]}, "conductivity_over_relaxation_time_by_axis_1e18_per_ohm_m_s": {"a": {"300 K": [0.012, 0.12, 1.2, 9.3], "600 K": [0.0083, 0.083, 0.82, 7.0], "900 K": [0.0062, 0.062, 0.61, 5.5]}, "c": {"300 K": [0.015, 0.15, 1.4, 12], "600 K": [0.011, 0.11, 1.1, 9.9], "900 K": [0.0088, 0.088, 0.87, 8.0]}}, "fermi_level_below_the_valence_band_top_eV": {"300 K": [-0.13, -0.07, 0.0, 0.09], "600 K": [-0.33, -0.21, -0.09, 0.05], "900 K": [-0.55, -0.37, -0.19, 0.0]}, "conductivity_mass_in_electron_masses": {"300 K": [2.2, 2.2, 2.2, 2.7], "600 K": [3.0, 3.0, 3.1, 3.5], "900 K": [4.0, 4.0, 4.0, 4.4]}, "seebeck_mass_in_electron_masses": {"300 K": [3.2, 3.3, 3.3, 4.1], "600 K": [3.7, 3.7, 3.7, 3.8], "900 K": [3.4, 3.4, 3.3, 3.2]}, "highest_power_factor_over_relaxation_time_1e10_W_per_m_K2_s": {"300 K": 13, "600 K": 24, "900 K": 25}, "doping_at_that_power_factor_per_cm3": {"300 K": 1e+21, "600 K": 1e+21, "900 K": 1e+21}, "seebeck_coefficient_at_that_power_factor_microvolt_per_K": {"300 K": 111, "600 K": 172, "900 K": 200}, "gap_of_these_bands_eV": 4.36}, "structure": {"cell": {"a": 5.573, "c": 5.645}, "sites": [["Ca", "1a", 0, 0, 0], ["In", "1d", "1/3", "2/3", 0.5], ["Al", "1e", "2/3", "1/3", 0], ["F", "6l", 0.3904, 0.0725, 0.8172]], "relaxed_in": "r²SCAN", "starting_structure": "a calculated one from the Alexandria database"}, "ground_state": {"method": "r²SCAN", "program": "dft", "energy_above_hull_meV_per_atom": 85, "magnetic_order": "none"}, "notes_on_the_results": {"notes": ["The bands have a gap of 4.36 eV, against a gap of 4.39 eV without spin–orbit coupling.", "Within 0.3 eV of their top, the valence bands have maxima at a point near k = (0.33, 0.33, 0.18) (2 valleys) and at A (one valley, 0.10 eV lower). Here k is in the reciprocal axes of the conventional cell. Valleys with a barrier of under 15 meV between them count as one.", "The highest power factor is sought among the dopings of 10¹⁷ to 10²¹ per cm³ that give the coefficient the carriers' own sign, and leave the Fermi level within 0.5 eV of the gap. At 300, 600 and 900 K it is still rising at one of those limits."]}, "run_times": {"this_property": ["r²SCAN+SOC single point with band energies, 2 runs (9 atoms, 4×4×4 k-mesh): 11 s (bands at 111 k-points) and 16 s (bands at 44 k-points) on 16 vCPUs.", "BoltzTraP2, band interpolation and Boltzmann transport (9 atoms, 6 bands, 119 irreducible k-points): 7 s on 4 vCPUs (AMD EPYC).", "BoltzTraP2, band interpolation and search for valleys (9 atoms, 6 bands, 119 irreducible k-points): 3 s on 4 vCPUs (AMD EPYC).", "Together these used 7.9 vCPU-minutes."]}}